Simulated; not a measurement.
{"formula": "ZnCr2O4", "space_group": "Fd-3m", "property": "relaxed structure and ground state", "method": {"name": "BEEF-vdW", "program": "VASP 6.6.1", "in_general": "The crystal is relaxed with density functional theory in VASP, a plane-wave PAW code, using BEEF-vdW, a nonlocal van der Waals functional that was trained on molecules, solids and surfaces, with spin. DFT starts from a learned potential's guess (PET-MAD or PET-OMat) where that lies near the starting structure, and from the starting structure too where the guess goes far. A few collinear magnetic orders are tried wherever a moment survives, and the relaxation keeps the starting symmetry unless such an order lowers it. All this is at 0 K, for perfectly ordered crystals, without zero-point energy, spin–orbit coupling or a Hubbard U. VASP gives the energies, forces and stresses, and our own optimiser moves the atoms and the cell, with the stress corrected for the finite cutoff."}, "values": {"volume_Å3_per_atom": 10.7, "density_g_per_cm3": 5.17, "formation_energy_eV_per_atom": -1.925, "band_gap_eV": 1.78, "least_direct_gap_eV": 1.78, "magnetic_order": "antiferromagnetic", "net_spin_moment_μB_per_formula_unit": 0.0, "largest_atomic_spin_moment_μB": 2.41}, "structure": {"origin_choice": 2, "cell": {"a": 8.431}, "sites": [["Zn", "8a", 0.125, 0.125, 0.125], ["Cr", "16d", 0.5, 0.5, 0.5], ["O", "32e", 0.2616, 0.2616, 0.2616]], "relaxed_in": "BEEF-vdW", "starting_structure": "a measured one from the Crystallography Open Database", "before_relaxation": {"space_group": "Fd-3m", "origin_choice": 2, "cell": {"a": 8.329}, "sites": [["Zn", "8a", 0.125, 0.125, 0.125], ["Cr", "16d", 0.5, 0.5, 0.5], ["O", "32e", 0.2666, 0.2666, 0.2666]]}}, "measured": ["Measured at 298 K: a = 8.329 Å (Levy, American Mineralogist, 2005; COD 9003703). The relaxed volume is 3.7% larger. In the measured cell, the relaxed fractional coordinates put every atom within 0.08 Å of its measured place. One Zn atom's 4 nearest O in the measured crystal lie at a mean of 2.04 Å, and in the relaxed one the same atoms lie at a mean of 1.99 Å. Either the calculation or the measurement may be at fault, since published coordinates are often much less sure than the cell."], "notes_on_the_results": {"notes": ["Relaxed ZnCr₂O₄: space group Fd-3m, 14 atoms in the primitive cell, 10.70 Å³ per atom, 5.17 g/cm³", "Neighbours: Zn has 4 O at 2.00 Å [ZnO₄ tetrahedron]. Cr has 6 O at 2.01 Å [CrO₆ octahedron, angles 84 to 96°]. O has 1 Zn at 2.00 Å and 3 Cr at 2.01 Å. The shortest Cr–Cr distance is 2.98 Å, Zn–Cr 3.50 Å and Zn–Zn 3.65 Å.", "Formation energy: −1.925 eV per atom, from hcp Zn (space group P6_3/mmc), antiferromagnetic bcc Cr (space group Im-3m) and O₂ molecules.", "Magnetism: antiferromagnetic, with no net moment. Spins are opposed in 2/3 of the Cr–Cr pairs at 2.98 Å. The spins form (210) layers 0.9 Å apart, two up and two down. The moments within atomic spheres, whose radii are about 0.4 of each atom's shortest bond and so grow with it, are Cr ±2.41 μB.", "This is the lowest state found from six collinear starts. On the structure relaxed from parallel spins, rougher runs with fewer k-points give the states these energies in meV per Cr, by the share of Cr–Cr pairs that are opposed: this order (2/3 at 2.99 Å and 1/3 at 5.18 Å), −41; 2/3 at 2.99 Å and 2/3 at 5.18 Å, −37; half at 2.99 Å and half at 5.18 Å, −28; 1/3 at 2.99 Å and 2/3 at 5.18 Å, −22; parallel, 0. With each relaxed and with the full k-points, this state lies 44 meV per Cr below parallel spins. The list leaves out the state without moments, which lies at +1557.", "This order strains the crystal by up to 0.4% and shifts atoms by up to 0.01 Å, which is averaged out in the structure above.", "Band gap (BEEF-vdW): 1.78 eV, direct. That is in the zone of the magnetic cell, which is twice as large as the crystal's primitive cell and folds its bands."]}, "run_times": {"this_calculation": ["VASP, BEEF-vdW single point, 7 runs (14 atoms): from 20 s (3×3×3 k-mesh, light settings) to 92 s (5×5×5 k-mesh, spin-polarised) on 16 vCPUs (AMD EPYC), summing to 6.2 min.", "VASP, BEEF-vdW single point, 3 runs (28 atoms, spin-polarised): from 4.0 min (32 k-points, light settings) to 5.4 min (64 k-points) on 32 vCPUs (AMD EPYC), summing to 14 min.", "The learned potential PET-OMat, finite-difference Hessian to precondition DFT's relaxation, 3 runs: from 11 s (14 atoms) to 14 s (28 atoms) on 4 vCPUs (AMD EPYC), summing to 37 s.", "VASP, BEEF-vdW relaxation (14 atoms, 3×3×3 k-mesh, spin-polarised, 3 steps): 1.8 min on 16 vCPUs (Intel Xeon).", "VASP, BEEF-vdW relaxation, 2 runs (28 atoms, 3×3×3 k-mesh, spin-polarised, 4 steps): 4.5 to 13 min each on 32 vCPUs.", "VASP, BEEF-vdW single point with band energies (28 atoms, 64 k-points, bands at 95 k-points, spin-polarised): 34 min on 32 vCPUs (AMD EPYC).", "Together these used 37 vCPU-hours."]}}